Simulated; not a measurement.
{"formula": "PdAg2Au8", "space_group": "C2/m", "property": "orbital make-up of the electronic states", "method": {"name": "r²SCAN, with Löwdin's projections of the states", "program": "our DFT code", "known_error": "In our tests on 61 crystals, our DFT code and VASP agreed within 0.05 eV on a centre and 1 point on a share nine times in ten, but another choice of orbitals often changes a share by 10 to 60% of itself, and typically moves a centre by 0.1 eV, or by 0.3 for an early metal's d and 0.7 for a metal's p."}, "notes": ["Our DFT code projects the states on free atoms' orbitals, made orthogonal by Löwdin's method, and our own script averages over energy, so counts and shares are approximate.", "A shell's centre is the mean energy of the middle 80% of its filled states, over all its element's atoms, and its marks are the means around their 10% and 90% points. Its count includes its share of the bonds, so a formally empty shell has one too.", "Energies are from the Fermi level, and states are counted down to −12 eV. A shell may have gaps between its marks, so its centre is a mean and needn't be a level. Weight in a distant band can pull a mark far out, and the centre too.", "Densities of states are of both spins, and are converged to about 5%, except beside narrow peaks and in dips. Those at the Fermi level are averaged over about 0.1 eV, so beside a steep edge they take in its tail.", "These states are calculated without spin–orbit coupling, which would split Au 5d."], "caution": "Some of these results are doubtful; see the notes after them.", "values": {"filled_shells": {"Pd 4d": {"electrons_per_atom": 9.5, "centre_eV": -2.21, "lower_mark_eV": -5.0, "upper_mark_eV": -1.1}, "Ag 4d": {"electrons_per_atom": 9.9, "centre_eV": -4.61, "lower_mark_eV": -6.3, "upper_mark_eV": -2.8}, "Au 5d": {"electrons_per_atom": 9.8, "centre_eV": -4.27, "lower_mark_eV": -6.2, "upper_mark_eV": -2.2}}, "states_at_the_fermi_level_per_eV_per_atom": 0.28, "mean_states_per_eV_per_atom_in_ranges_from_the_fermi_level": {"−1.5 to 0 eV": 0.46, "−0.3 to 0 eV": 0.28, "0 to 0.3 eV": 0.28, "0 to 1.5 eV": 0.27}, "shares_at_the_fermi_level_percent": {"Au 5d": 22, "Pd 4d": 12, "Ag 4d": 3, "the rest": 64}, "states_at_the_fermi_level_per_eV_per_atom_of_its_element": {"Pd 4d": 0.36, "Ag 4d": 0.047, "Au 5d": 0.083}}, "structure": {"cell": {"a": 14.754, "b": 4.107, "c": 6.462, "beta": 104.92}, "sites": [["Pd", "2a", 0, 0, 0], ["Ag", "4i", 0.2731, 0, 0.3636], ["Au", "4i", 0.091, 0, 0.4501], ["Au", "4i", 0.1804, 0, 0.9078], ["Au", "4i", 0.3641, 0, 0.8201], ["Au", "4i", 0.4552, 0, 0.2709]], "relaxed_in": "r²SCAN", "starting_structure": "a calculated one from the Alexandria database"}, "ground_state": {"method": "r²SCAN", "program": "our DFT code", "energy_above_hull_meV_per_atom": 3, "magnetic_order": "none"}, "notes_on_the_results": {"notes": ["Within 1.5 eV of the Fermi level the density of states, per eV and atom and averaged over about 0.1 eV, is highest (1.22) at the lower end of that range. Within 1.5 eV of the Fermi level it is lowest (0.25) at +0.75 eV.", "The rest of the states lies in shells that aren't named, such as most elements' outer s, or in no orbital, as between the atoms. At the Fermi level it is so large that the named shells are a poor description. Most metals' empty p shells aren't projected on, so their neighbours' counts and shares take in part of that weight."]}, "run_times": {"this_property": ["Our DFT code, r²SCAN single point with density of states (11 atoms, 486 k-points, 3,179-point k-mesh for the density of states): 88 s on 16 vCPUs (AMD EPYC)."]}}